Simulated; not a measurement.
{"formula": "SmTaO4", "space_group": "P2/c", "property": "lattice thermal conductivity", "of": {"temperature_K": 300}, "method": {"name": "the phonons' Boltzmann equation with three-phonon, four-phonon and isotope scattering, and wave-like tunnelling between branches, on forces from r²SCAN", "program": "Our DFT code, phono3py 4.13 and FourPhonon 1.3, with our own scripts for the force constants", "known_error": "In our test of r²SCAN near 300 K on 44 crystals that are bonded in three dimensions, it lay typically 13% above single crystals' measured values and 50% above polycrystals', and one in ten was off by a factor of 2."}, "notes": ["The crystal is taken as perfectly ordered, and any mixing of its elements on one kind of site, as in a solid solution, would usually lower the conductivity, and greatly if their masses differ widely.", "The conductivity is a mean over directions, for the perfect lattice as it is at 0 K, whether or not that survives to this temperature.", "The force constants were fitted to the forces in 118 randomly displaced supercells, with Born charges found by perturbation theory in our DFT code with r²SCAN.", "The strongest bonds set the cubic forces' share, which says little of a loosely held atom.", "The carriers' medians are weighted by the heat that each mode carries, and that of the free path needn't be the product of the other two. These medians follow whichever modes still carry the heat, so more scattering can raise them.", "Branches are counted from the lowest at each wavevector.", "The phonons' mesh has 729 wavevectors, and a listed mode's share of the heat is that of all its equivalent wavevectors together. The modes nearest Γ also stand for the longer waves that the mesh misses, so their shares, and those of the lowest frequencies, depend on the mesh.", "Tunnelling between branches is in the conductivity, and is left out of the shares of the heat and of the medians.", "The 4f levels of Sm, which scatter phonons and hold heat in a real crystal, are left out.", "Wavevectors q are in the reciprocal axes of the conventional cell.", "Our tests of these vibrations against measurement had no crystal with a partly filled 4f shell in the core.", "The values leave out spin–orbit coupling.", "The remaining notes are on the crystal's structure and ground state.", "Sm is calculated as trivalent, with its 4f electrons held in the core, so their moment and levels are left out. Its PAW file is pslibrary's, regenerated with an added f projector that was set by agreement with VASP.", "Sm's empty 4f level may really lie below the conduction band, and narrow the gap.", "The gap in r²SCAN is usually too narrow, unless a real 4f level lies inside it.", "The ground state's values with spin–orbit coupling are our DFT code's without it, plus the changes that VASP finds in r²SCAN, since our DFT code can't add it with our PAW files that hold 4f electrons in the core."], "structure": {"cell": {"a": 5.195, "b": 5.54, "c": 5.388, "beta": 96.7}, "sites": [["Sm", "2e", 0, 0.2355, 0.25], ["Ta", "2f", 0.5, 0.6905, 0.25], ["O", "4g", 0.255, 0.089, 0.6063], ["O", "4g", 0.2721, 0.4383, 0.99]], "relaxed_in": "r²SCAN", "starting_structure": "a calculated one from the Materials Project"}, "values": {"conductivity_W_per_m_K": 7.4, "conductivity_by_axis_W_per_m_K": {"a": 8.1, "b": 5.8, "c": 8.2}, "principal_conductivities_W_per_m_K": [5.8, 7.7, 8.8], "isotopically_pure_conductivity_W_per_m_K": 7.5, "conductivity_in_100_nm_grains_W_per_m_K": 4.9, "conductivity_by_axis_within_one_100_nm_grain_W_per_m_K": {"a": 5.2, "b": 4.0, "c": 5.5}, "frequency_below_which_heat_is_carried_in_100_nm_grains_cm-1": {"50%": 85, "90%": 348}, "percent_of_heat_by_the_lowest_three_branches_in_100_nm_grains": 61, "lattice_thermal_diffusivity_mm2_per_s": 3.0, "isochoric_heat_capacity_MJ_per_m3_K": 2.47, "heat_carriers": {"median_free_path_nm": 36, "median_speed_km_per_s": 2.8, "median_lifetime_ps": 12, "percent_of_heat_capacity_that_carries_half_the_heat": 1.1}, "frequency_below_which_heat_is_carried_cm-1": {"50%": 63, "90%": 245}, "percent_of_heat_by_frequency_cm-1": {"0 to 50": 36, "50 to 100": 36, "100 to 150": 13, "150 to 200": 4, "200 to 250": 1, "250 to 300": 2, "300 to 350": 2, "350 to 400": 1, "400 to 450": 1, "over 450": 4}, "percent_of_heat_by_branch": {"1": 20, "2": 28, "3": 25, "4": 3, "5": 3, "6": 2, "7 to 36": 19}, "modes_that_carry_the_most_heat": [{"branch": 3, "at": "q = (1/9, 0, 0)", "equivalent_wavevectors": 2, "frequency_cm-1": 43, "speed_km_per_s": 6.0, "lifetime_ps": 66, "percent_of_heat": 4.7}, {"branch": 3, "at": "q = (0, 0, 1/9)", "equivalent_wavevectors": 2, "frequency_cm-1": 41, "speed_km_per_s": 5.9, "lifetime_ps": 56, "percent_of_heat": 3.7}, {"branch": 3, "at": "q = (0, 1/9, 1/9)", "equivalent_wavevectors": 4, "frequency_cm-1": 52, "speed_km_per_s": 5.2, "lifetime_ps": 20, "percent_of_heat": 1.7}, {"branch": 2, "at": "q = (0, 1/9, 0)", "equivalent_wavevectors": 2, "frequency_cm-1": 21, "speed_km_per_s": 3.1, "lifetime_ps": 91, "percent_of_heat": 1.6}, {"branch": 3, "at": "q = (0, 1/9, 0)", "equivalent_wavevectors": 2, "frequency_cm-1": 33, "speed_km_per_s": 4.8, "lifetime_ps": 38, "percent_of_heat": 1.6}, {"branch": 2, "at": "q = (1/9, 0, −1/9)", "equivalent_wavevectors": 2, "frequency_cm-1": 29, "speed_km_per_s": 2.9, "lifetime_ps": 99, "percent_of_heat": 1.5}, {"branch": 2, "at": "q = (1/9, 1/9, 0)", "equivalent_wavevectors": 4, "frequency_cm-1": 30, "speed_km_per_s": 3.0, "lifetime_ps": 50, "percent_of_heat": 1.5}, {"branch": 1, "at": "q = (1/9, 1/9, 0)", "equivalent_wavevectors": 4, "frequency_cm-1": 28, "speed_km_per_s": 2.8, "lifetime_ps": 53, "percent_of_heat": 1.4}], "heat_capacity_weighted_anharmonic_linewidth_percent_of_frequency": 1.8, "cubic_forces_at_classical_thermal_displacements_percent_of_harmonic": 14, "four_phonon_percent_of_heat_carrying_phonons_scattering": 4, "tunnelling_percent_of_conductivity": 4}, "ground_state": {"method": "r²SCAN", "program": "our DFT code", "energy_above_hull_meV_per_atom": 0, "magnetic_order_without_4f_moments": "none"}, "notes_on_the_results": {"notes": ["The direction of the lowest principal value lies along b.", "The conductivity would be 4% higher without four-phonon scattering, and unchanged in the relaxation-time approximation.", "Our own correction for the longest sound waves, which phono3py's mesh samples poorly, gives 13% of the conductivity.", "The grains' walls are taken to scatter every phonon. The conductivity in grains includes 0.30 W/(m K) of tunnelling, which was calculated again with the walls' scattering added to the modes' widths. The values by axis within one grain include tunnelling.", "Tunnelling isn't calculated again for the mean values without four-phonon scattering and with one isotope of each element, but is held at 0.29 W/(m K).", "By the fitted force constants, the lowest optical mode at Γ is 109 cm⁻¹, with 53% of its kinetic energy on Ta and 43% on Sm; and the lowest mode of the waves that double the cell, at q = (0, 1/2, 0), is 69 cm⁻¹, with 48% of its kinetic energy on Ta and 44% on Sm. A mode can be low because its atoms are heavy, so these shares needn't show which atom is held most loosely.", "A separate calculation of its harmonic spectrum, by frozen waves, found no imaginary mode at its own wavevectors."]}, "run_times": {"this_property": ["Drawing of randomly displaced supercells: 3 s on 4 vCPUs (AMD EPYC).", "Our DFT code, r²SCAN single point, 84 runs: from 13 s (36 atoms, 2×2×2 k-mesh) to 34 s (48 atoms, 2×2×2 k-mesh) on 4 vCPUs, summing to 31 min.", "Our DFT code, r²SCAN single point, 38 runs: from 9 s (60 atoms, 6 k-points) to 17 s (60 atoms, 2×2×2 k-mesh) on 16 vCPUs (AMD EPYC), summing to 7.7 min.", "Our DFT code, r²SCAN DFPT permittivity and Born charges with their ground state (12 atoms, 60 k-points, 96-point k-mesh for the field's response in a reduced basis, 192-point k-mesh for the sum of the electric susceptibility): 87 s on 16 vCPUs (AMD EPYC).", "phono3py and FourPhonon, phonon Boltzmann transport with three-phonon scattering and randomly sampled four-phonon processes, after a fit of force constants to given forces (12 atoms, 729 three-phonon q-points): 6.6 min on 16 vCPUs (AMD EPYC).", "Together these used 6.3 vCPU-hours."]}}